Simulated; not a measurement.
{"formula": "Ca2LaTaN4", "space_group": "Pmn2_1", "property": "Seebeck coefficient against doping and temperature", "of": {"carriers": "holes"}, "method": {"name": "Boltzmann equation at a constant relaxation time, on HSE06's bands with spin–orbit coupling, as our own script fitted them to its levels and r²SCAN's", "program": "The DFT code and BoltzTraP2 26.3.1", "known_error": "In our only tests with gaps over 1 eV in r²SCAN, on three oxides and TiCoSb, whose gaps reach 2.2 eV, it fell short of all 14 measured coefficients, typically by a third."}, "notes": ["BoltzTraP2 interpolated the bands from 180 k-points that symmetry leaves distinct, and misses further points near the edges by about 2 meV.", "Each mass is that of one parabolic band with as many holes and the same conductivity or Seebeck coefficient.", "While one sign of carrier conducts, the coefficient depends on how the relaxation time changes with energy, and not on its length. The second set of values has scattering in proportion to the density of states, which in doped crystals missed measurements by more, nearly always falling short, and sometimes had the wrong sign.", "Doping only moves the Fermi level in the static crystal's bands, which is crude at 10²¹ per cm³. Phonon drag and polarons are left out, and whether the crystal can be so doped or so heated isn't calculated.", "The remaining notes are on the crystal's structure and ground state.", "The gap in r²SCAN is typically 20 to 30% too narrow, by our tests."], "caution": "Some of these results are doubtful; see the notes after them.", "values": {"net_doping_per_cm3": [1e+18, 1e+19, 1e+20, 1e+21], "seebeck_coefficient_microvolt_per_K": {"300 K": [636, 438, 243, 84], "600 K": [726, 527, 331, 152], "900 K": [779, 580, 383, 194]}, "seebeck_coefficient_with_scattering_by_density_of_states_microvolt_per_K": {"300 K": [598, 400, 207, 35], "600 K": [670, 471, 274, 86], "900 K": [717, 518, 321, 129]}, "seebeck_coefficient_by_axis_microvolt_per_K": {"a": {"300 K": [635, 436, 240, 70], "600 K": [712, 514, 317, 135], "900 K": [762, 564, 366, 176]}, "b": {"300 K": [595, 397, 207, 130], "600 K": [759, 562, 370, 217], "900 K": [840, 642, 445, 259]}, "c": {"300 K": [643, 445, 251, 105], "600 K": [745, 547, 351, 171], "900 K": [797, 599, 401, 210]}}, "conductivity_over_relaxation_time_1e18_per_ohm_m_s": {"300 K": [0.013, 0.13, 1.3, 11], "600 K": [0.011, 0.11, 1.1, 9.7], "900 K": [0.0089, 0.089, 0.88, 7.9]}, "conductivity_over_relaxation_time_by_axis_1e18_per_ohm_m_s": {"a": {"300 K": [0.026, 0.25, 2.5, 20], "600 K": [0.02, 0.2, 2.0, 16], "900 K": [0.015, 0.15, 1.5, 13]}, "b": {"300 K": [0.00099, 0.0098, 0.088, 0.6], "600 K": [0.00078, 0.0078, 0.077, 0.76], "900 K": [0.00079, 0.0079, 0.079, 0.8]}, "c": {"300 K": [0.013, 0.13, 1.3, 13], "600 K": [0.013, 0.13, 1.2, 12], "900 K": [0.011, 0.11, 1.1, 10]}}, "fermi_level_below_the_valence_band_top_eV": {"300 K": [-0.13, -0.07, -0.01, 0.1], "600 K": [-0.32, -0.2, -0.08, 0.07], "900 K": [-0.53, -0.35, -0.17, 0.02]}, "conductivity_mass_in_electron_masses": {"300 K": [2.1, 2.1, 2.2, 2.5], "600 K": [2.5, 2.5, 2.6, 2.9], "900 K": [3.2, 3.2, 3.2, 3.6]}, "seebeck_mass_in_electron_masses": {"300 K": [3.0, 3.0, 3.0, 2.9], "600 K": [3.0, 3.0, 3.0, 3.1], "900 K": [3.0, 3.0, 3.0, 3.0]}, "highest_power_factor_over_relaxation_time_1e10_W_per_m_K2_s": {"300 K": 9.1, "600 K": 22, "900 K": 30}, "doping_at_that_power_factor_per_cm3": {"300 K": 3e+20, "600 K": 1e+21, "900 K": 1e+21}, "seebeck_coefficient_at_that_power_factor_microvolt_per_K": {"300 K": 157, "600 K": 152, "900 K": 194}, "gap_of_these_bands_eV": 3.19}, "structure": {"cell": {"a": 7.709, "b": 6.746, "c": 5.414}, "sites": [["Ca", "4b", 0.2468, 0.1661, 0], ["La", "2a", 0, 0.3498, 0.4983], ["Ta", "2a", 0, 0.6813, 0.0288], ["N", "2a", 0, 0.3929, 0.9641], ["N", "2a", 0, 0.6822, 0.3834], ["N", "4b", 0.2187, 0.8173, 0.9446]], "relaxed_in": "r²SCAN", "starting_structure": "a calculated one from the Alexandria database"}, "ground_state": {"method": "r²SCAN", "program": "dft", "energy_above_hull_meV_per_atom": 0, "magnetic_order": "none"}, "notes_on_the_results": {"notes": ["The bands are r²SCAN's, corrected by a fit to HSE06's own levels at 38 k-points. Near the edges the fit misses a point that is left out of it by about 7 meV, on average.", "The bands have a gap of 3.19 eV, against a gap of 2.52 eV in r²SCAN with spin–orbit coupling. HSE06 places f bands only roughly, so these results would be unreliable if the narrow f bands of La lay near a band edge, which this calculation doesn't tell.", "Within 0.3 eV of their top, the valence bands have maxima at the zone-boundary point k = (0, 0.5, 0) (one valley), at Γ (one valley, 0.12 eV lower) and at the zone-boundary point k = (0, 0.5, 0) (one valley, 0.21 eV lower). Here k is in the reciprocal axes of the conventional cell. Valleys with a barrier of under 15 meV between them count as one.", "The values without an axis are for grains of all orientations side by side. It can conduct under 5% as well along b as it does at best, so the coefficient there is of little use.", "The highest power factor is sought among the dopings of 10¹⁷ to 10²¹ per cm³ that give the coefficient the carriers' own sign, and leave the Fermi level within 0.5 eV of the gap. At 600 and 900 K it is still rising at one of those limits."]}, "run_times": {"this_property": ["r²SCAN+SOC single point with band energies, 7 runs (16 atoms, 36 k-points): from 13 s (bands at 4 k-points) to 83 s (bands at 36 k-points) on 16 vCPUs, summing to 4.2 min.", "Gaussian-process model of a hybrid's correction to the bands, 3 runs: 1 to 2 s each on 4 vCPUs (AMD EPYC), summing to 5 s.", "HSE06+SOC single point with band energies, 3 runs (16 atoms, 3×3×3 k-mesh, light settings): from 80 s (bands at 9 k-points) to 2.4 min (bands at 12 k-points) on 32 vCPUs (AMD EPYC), summing to 5.4 min.", "BoltzTraP2, band interpolation and Boltzmann transport (16 atoms, 30 bands, 180 irreducible k-points): 8 s on 4 vCPUs (AMD EPYC).", "BoltzTraP2, band interpolation and search for valleys (16 atoms, 30 bands, 180 irreducible k-points): 3 s on 4 vCPUs (AMD EPYC).", "Together these used 4.0 vCPU-hours."]}}